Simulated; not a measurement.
{"material": "ScGa on GaAs(110)", "family": "metallic compounds on III–V and II–VI semiconductors", "design": {"semiconductor": "GaAs", "face": "(110)", "contact": "ScGa"}, "name": "ScGa on GaAs(110)", "semiconductor": "GaAs", "semiconductor_face": "(110)", "contact": "ScGa", "contact_structure": "relaxed from COD 2310243", "contact_space_group": "Cmcm", "spin": "none, so any magnetic order is left out", "terminating_element": null, "segregated_element": null, "method": "Periodic cells of alternating semiconductor and contact, each with two interfaces and its own orientation of the contact, which takes the strain. The learned potential PET-MAD chose each cell's endings and arrangement. Our DFT code then relaxed all but the semiconductor's middle in r²SCAN (PAW, 480 eV). A barrier joins r²SCAN's Fermi level to the bulk's HSE06 band edges through the electrostatic potential in that middle, with spin–orbit coupling in the valence edge. It and the interface energy are means of the cell's two interfaces. The interface energy is against the bulk semiconductor and the strained contact, whose strain energy is the learned potential's, at the chemical potentials given, which are in the middle of any range that is left free, and against the pure element for any added atoms. That with no reservoir has each cell at the potentials that favour it least, of those that the two crystals allow. A relaxation has settled once its forces are under 0.12 eV/Å and the next step promises under 0.03 eV, or once they are under 0.35 eV/Å and two steps have gained under 0.03 eV.", "check_against_measurements": {"summary": "This method failed its comparison with measurements on such contacts. Against 47 published barriers of cleanly laid contacts on III–V crystals, nearly all pure metals and two on an antimony-covered face, it was 0.30 eV off (root mean square), and 0.19 eV too low on average. The difference between two contacts on one crystal was 0.22 eV off, which is worse than the 0.17 eV of predicting none, though the difference between two semiconductors under one metal did beat that. These compounds, the ordered alloys and interface energies are unchecked. So these values are this method's, and aren't known to be a real contact's.", "properties": {}}, "notes": ["arsenic's chemical potential is against its layers as r²SCAN relaxed them, which lie much further apart than in grey arsenic", "every interface is clean and at 0 K; the search lets the outer 3 to 4 Å of each crystal mix, which for a reactive metal can take up most or all of the contact, as that may be only 11 Å thick", "the search is short and can miss the lowest arrangement, and the barriers have no image lowering or band bending", "the k-mesh is shifted to leave out the zone's centre, so states at a band's very edge aren't sampled; a negative barrier means that the Fermi level lies in the band, and its size is rough", "VASP supplied the band edges' small steps from the k-mesh to the true extrema, and the spin–orbit shift"], "caution": "Some of these results are doubtful; see the notes after them.", "electron_barrier_eV": 0.4, "hole_barrier_eV": 0.83, "hse06_band_gap_eV": 1.23, "interface_energy_J_per_m2": -0.39, "interface_energy_with_no_reservoir_J_per_m2": 0.27, "values_are": "means over the cells", "cells_without_a_result": 0, "barrier_standard_error_eV": 0.19, "barrier_standard_error_is": "from the difference between a cell's two interfaces", "chemical_potentials_against_the_elements_eV": {"Ga": -0.45, "As": -0.45, "Sc": -0.95}, "cells": [{"contact_face": "(110)", "contact_strains_percent": [3.6, 3.6], "area_angstrom2": 45.5, "formula": "As26Ga34Sc17", "electron_barrier_eV": 0.17, "hole_barrier_eV": 1.06, "interface_energy_J_per_m2": -0.47, "rough_electron_barriers_at_the_semiconductors_upper_and_lower_faces_from_the_field_in_its_middle_eV": [0.7, -0.37], "depth_of_the_deepest_atom_whose_bonding_differs_from_the_bulks_angstrom": 4.1, "k_mesh": [4, 4, 1], "largest_force_eV_per_angstrom": 0.052, "relaxation_settled": true, "thickest_mixed_layer_angstrom": 1.6, "contact_atoms": 29, "contact_atoms_over_3.6_angstrom_from_the_semiconductors": 18, "structure_from_the_learned_potential": {"lattice_angstrom": [[4.01, 5.671, 0.0], [-4.01, 5.671, 0.0], [1.974, 1.747, 37.271]], "species": ["Ga", "Ga", "Ga", "Ga", "Sc", "Sc", "Sc", "Sc", "As", "As", "Sc", "As", "As", "Ga", "Ga", "Ga", "Ga", "As", "As", "Ga", "As", "Ga", "As", "Ga", "As", "Ga", "As", "Ga", "As", "Ga", "As", "Ga", "As", "Ga", "As", "Ga", "As", "Ga", "As", "Ga", "As", "Ga", "As", "Ga", "As", "Ga", "As", "As", "As", "Ga", "Ga", "Ga", "Ga", "As", "As", "As", "As", "Sc", "Sc", "Sc", "Sc", "Ga", "Ga", "Ga", "Ga", "Sc", "Sc", "Sc", "Sc", "Ga", "Ga", "Ga", "Ga", "Sc", "Sc", "Sc", "Sc"], "cartesian_positions_angstrom": [[0.016, 3.09, -15.407], [0.023, 8.761, -15.407], [-1.984, 7.299, -14.657], [2.023, 7.295, -14.629], [-1.983, 4.508, -13.953], [2.023, 4.513, -13.939], [0.073, 1.711, -12.614], [-0.035, 7.386, -12.607], [0.069, 4.507, -12.15], [-0.033, 10.18, -12.156], [-1.986, 4.207, -10.574], [-1.991, 7.169, -10.238], [2.02, 7.246, -10.173], [0.145, 5.759, -9.967], [3.899, 5.756, -9.971], [-1.997, 8.396, -8.101], [2.011, 8.486, -7.968], [-0.026, 9.912, -8.032], [0.04, 4.242, -8.032], [0.0, 0.0, -6.015], [-2.005, 7.088, -6.015], [0.0, 5.671, -6.015], [2.005, 7.088, -6.015], [2.005, 2.835, -4.01], [0.0, 9.924, -4.01], [-2.005, 2.835, -4.01], [0.0, 4.253, -4.01], [-4.01, 5.671, -2.005], [-2.005, 7.088, -2.005], [0.0, 5.671, -2.005], [2.005, 7.088, -2.005], [2.005, 2.835, 0.0], [0.0, 9.924, 0.0], [-2.005, 2.835, 0.0], [0.0, 4.253, 0.0], [0.0, 0.0, 2.005], [-2.005, 7.088, 2.005], [0.0, 5.671, 2.005], [2.005, 7.088, 2.005], [-2.005, 8.506, 4.01], [0.0, 9.924, 4.01], [-2.005, 2.835, 4.01], [0.0, 4.253, 4.01], [0.0, 0.0, 6.015], [-2.005, 7.088, 6.015], [0.0, 5.671, 6.015], [2.005, 7.088, 6.015], [-0.002, 4.197, 7.962], [-0.002, 9.868, 7.962], [2.003, 8.454, 8.08], [-2.007, 8.454, 8.08], [-0.0, 5.611, 9.9], [-0.001, 11.282, 9.9], [2.003, 7.144, 10.162], [-2.007, 7.144, 10.162], [-0.008, 4.427, 12.017], [-0.007, 10.098, 12.017], [-0.011, 1.68, 12.307], [-0.011, 7.35, 12.307], [1.997, 4.621, 13.696], [-2.012, 4.621, 13.696], [1.994, 7.467, 14.487], [-2.016, 7.467, 14.487], [-0.011, 6.031, 15.29], [-0.011, 0.361, 15.289], [-0.008, 3.172, 16.191], [-0.008, 8.842, 16.189], [1.994, 6.149, 17.259], [-2.017, 6.149, 17.259], [1.994, 3.358, 18.248], [-2.017, 3.358, 18.248], [-0.012, 7.484, 18.865], [-0.011, 1.815, 18.866], [-0.011, 4.691, 19.849], [-0.011, 10.359, 19.85], [1.998, 7.676, 20.906], [-2.021, 7.676, 20.907]]}, "structure_relaxed_in_r2scan": {"lattice_angstrom": [[4.01, 5.671, 0.0], [-4.01, 5.671, 0.0], [1.977, 1.795, 37.233]], "species": ["Ga", "Ga", "Ga", "Ga", "Sc", "Sc", "Sc", "Sc", "As", "As", "Sc", "As", "As", "Ga", "Ga", "Ga", "Ga", "As", "As", "Ga", "As", "Ga", "As", "Ga", "As", "Ga", "As", "Ga", "As", "Ga", "As", "Ga", "As", "Ga", "As", "Ga", "As", "Ga", "As", "Ga", "As", "Ga", "As", "Ga", "As", "Ga", "As", "As", "As", "Ga", "Ga", "Ga", "Ga", "As", "As", "As", "As", "Sc", "Sc", "Sc", "Sc", "Ga", "Ga", "Ga", "Ga", "Sc", "Sc", "Sc", "Sc", "Ga", "Ga", "Ga", "Ga", "Sc", "Sc", "Sc", "Sc"], "cartesian_positions_angstrom": [[0.02, 3.103, -15.36], [0.015, 8.774, -15.36], [-1.987, 7.314, -14.641], [2.022, 7.309, -14.589], [-1.986, 4.55, -13.927], [2.021, 4.545, -13.913], [0.061, 1.742, -12.572], [-0.027, 7.412, -12.571], [0.071, 4.502, -12.14], [-0.038, 10.173, -12.143], [-1.99, 4.22, -10.556], [-1.993, 7.196, -10.25], [2.018, 7.254, -10.181], [0.133, 5.771, -9.959], [3.902, 5.769, -9.961], [-1.998, 8.404, -8.119], [2.012, 8.485, -7.978], [-0.022, 9.92, -8.018], [0.035, 4.25, -8.017], [0.0, 0.0, -6.015], [-2.005, 7.088, -6.015], [0.0, 5.671, -6.015], [2.005, 7.088, -6.015], [2.005, 2.835, -4.01], [0.0, 9.924, -4.01], [-2.005, 2.835, -4.01], [0.0, 4.253, -4.01], [-4.01, 5.671, -2.005], [-2.005, 7.088, -2.005], [0.0, 5.671, -2.005], [2.005, 7.088, -2.005], [2.005, 2.835, 0.0], [0.0, 9.924, 0.0], [-2.005, 2.835, 0.0], [0.0, 4.253, 0.0], [0.0, 0.0, 2.005], [-2.005, 7.088, 2.005], [0.0, 5.671, 2.005], [2.005, 7.088, 2.005], [-2.005, 8.506, 4.01], [0.0, 9.924, 4.01], [-2.005, 2.835, 4.01], [0.0, 4.253, 4.01], [0.0, 0.0, 6.015], [-2.005, 7.088, 6.015], [0.0, 5.671, 6.015], [2.005, 7.088, 6.015], [-0.002, 4.191, 7.941], [-0.003, 9.861, 7.941], [2.002, 8.447, 8.09], [-2.007, 8.447, 8.09], [-0.004, 5.605, 9.88], [-0.004, 11.275, 9.882], [2.0, 7.124, 10.152], [-2.01, 7.123, 10.152], [-0.008, 4.441, 12.007], [-0.008, 10.112, 12.01], [-0.008, 1.672, 12.315], [-0.008, 7.341, 12.313], [1.995, 4.625, 13.714], [-2.012, 4.625, 13.714], [1.997, 7.46, 14.46], [-2.015, 7.459, 14.46], [-0.01, 6.051, 15.293], [-0.009, 0.378, 15.295], [-0.01, 3.157, 16.197], [-0.01, 8.826, 16.198], [1.992, 6.185, 17.248], [-2.013, 6.185, 17.248], [1.997, 3.387, 18.229], [-2.017, 3.387, 18.23], [-0.01, 7.527, 18.888], [-0.01, 1.873, 18.888], [-0.011, 4.726, 19.883], [-0.01, 10.398, 19.878], [2.005, 7.744, 20.908], [-2.025, 7.744, 20.908]]}}, {"contact_face": "(010)", "contact_strains_percent": [3.6, -6.6], "area_angstrom2": 90.9, "formula": "As54Ga71Sc36", "electron_barrier_eV": 0.61, "hole_barrier_eV": 0.62, "interface_energy_J_per_m2": -0.55, "k_mesh": [4, 2, 1], "largest_force_eV_per_angstrom": 0.115, "relaxation_settled": true, "thickest_mixed_layer_angstrom": 0.4, "contact_atoms": 60, "contact_atoms_over_3.6_angstrom_from_the_semiconductors": 36, "structure_from_the_learned_potential": {"lattice_angstrom": [[8.019, 0.0, 0.0], [0.0, 11.341, 0.0], [1.992, -3.822, 38.545]], "species": ["Ga", "Ga", "Ga", "Ga", "Ga", "Ga", "Sc", "Sc", "Sc", "Sc", "Sc", "Sc", "As", "As", "Sc", "Sc", "Sc", "Sc", "Sc", "Sc", "As", "As", "As", "Ga", "As", "As", "As", "As", "Ga", "Ga", "Ga", "Ga", "Ga", "Ga", "As", "Ga", "Ga", "As", "As", "As", "Ga", "As", "Ga", "As", "Ga", "As", "Ga", "As", "Ga", "As", "Ga", "As", "Ga", "As", "Ga", "As", "Ga", "As", "Ga", "As", "Ga", "As", "Ga", "As", "Ga", "As", "Ga", "As", "Ga", "As", "Ga", "As", "Ga", "As", "Ga", "As", "Ga", "As", "Ga", "As", "Ga", "As", "Ga", "As", "Ga", "As", "Ga", "As", "Ga", "As", "Ga", "As", "Ga", "As", "Ga", "As", "As", "As", "As", "As", "Ga", "Ga", "Ga", "Ga", "Ga", "As", "Ga", "Ga", "As", "Ga", "As", "As", "Ga", "Ga", "As", "As", "Sc", "Sc", "Sc", "Sc", "Sc", "As", "As", "As", "Sc", "Sc", "Sc", "Sc", "Sc", "Sc", "Sc", "Ga", "Ga", "Ga", "Ga", "Ga", "Ga", "Ga", "Ga", "Ga", "Ga", "Ga", "Ga", "Sc", "Sc", "Sc", "Sc", "Sc", "Sc", "Sc", "Sc", "Sc", "Sc", "Sc", "Sc", "Ga", "Ga", "Ga", "Ga", "Ga", "Ga"], "cartesian_positions_angstrom": [[6.022, 10.763, -15.829], [2.019, 10.762, -15.829], [6.022, 3.316, -15.828], [2.018, 3.316, -15.829], [2.019, 7.033, -15.674], [6.022, 7.033, -15.672], [4.02, 1.369, -15.422], [8.03, 1.37, -15.398], [8.031, 5.137, -15.078], [0.012, 8.951, -15.09], [4.02, 5.147, -15.048], [4.021, 8.941, -14.973], [4.019, 1.306, -12.903], [8.029, 1.418, -12.854], [1.908, 7.033, -12.622], [6.13, 7.03, -12.622], [5.975, 3.118, -12.608], [2.064, 3.118, -12.604], [1.92, 10.946, -12.669], [6.12, 10.944, -12.672], [0.011, 9.041, -12.409], [0.008, 5.0, -12.357], [4.017, 5.073, -12.356], [4.022, 9.056, -11.94], [2.1, 1.486, -10.178], [5.93, 1.482, -10.183], [2.122, 7.288, -10.003], [5.908, 7.292, -10.005], [4.016, 11.123, -10.184], [0.004, 5.923, -10.007], [4.016, 5.749, -9.921], [0.006, 0.287, -9.812], [6.022, 2.786, -8.05], [2.0, 2.789, -8.048], [0.001, 4.265, -8.11], [2.031, 8.573, -7.955], [5.995, 8.574, -7.954], [4.013, 4.194, -8.035], [8.023, 9.951, -8.03], [4.013, 9.972, -7.997], [0.0, 0.0, -6.015], [6.015, 7.088, -6.015], [0.0, 5.671, -6.015], [6.015, 1.418, -6.015], [4.01, 0.0, -6.015], [2.005, 7.088, -6.015], [4.01, 5.671, -6.015], [2.005, 1.418, -6.015], [2.005, 2.835, -4.01], [0.0, 9.924, -4.01], [2.005, 8.506, -4.01], [0.0, 4.253, -4.01], [6.015, 2.835, -4.01], [4.01, 9.924, -4.01], [6.015, 8.506, -4.01], [4.01, 4.253, -4.01], [4.01, 5.671, -2.005], [2.005, 1.418, -2.005], [4.01, 11.341, -2.005], [2.005, 7.088, -2.005], [8.019, 5.671, -2.005], [6.015, 1.418, -2.005], [8.019, 11.341, -2.005], [6.015, 7.088, -2.005], [6.015, 8.506, 0.0], [4.01, 4.253, 0.0], [6.015, 2.835, 0.0], [4.01, 9.924, 0.0], [2.005, 8.506, 0.0], [0.0, 4.253, 0.0], [2.005, 2.835, 0.0], [0.0, 9.924, 0.0], [0.0, 0.0, 2.005], [6.015, 7.088, 2.005], [0.0, 5.671, 2.005], [6.015, 1.418, 2.005], [4.01, 0.0, 2.005], [2.005, 7.088, 2.005], [4.01, 5.671, 2.005], [2.005, 1.418, 2.005], [2.005, 2.835, 4.01], [0.0, 9.924, 4.01], [2.005, 8.506, 4.01], [0.0, 4.253, 4.01], [6.015, 2.835, 4.01], [4.01, 9.924, 4.01], [6.015, 8.506, 4.01], [4.01, 4.253, 4.01], [4.01, 5.671, 6.015], [2.005, 1.418, 6.015], [4.01, 0.0, 6.015], [2.005, 7.088, 6.015], [0.0, 5.671, 6.015], [6.015, 1.418, 6.015], [0.0, 0.0, 6.015], [6.015, 7.088, 6.015], [8.004, 4.314, 8.006], [4.0, 4.326, 8.063], [3.985, 9.905, 8.063], [0.032, 9.876, 8.069], [5.998, 2.934, 7.886], [2.019, 2.911, 7.976], [5.986, 8.491, 8.044], [2.002, 8.384, 8.105], [7.651, 5.789, 10.003], [6.174, 1.413, 9.839], [4.031, 11.452, 9.993], [0.229, 11.422, 9.989], [2.154, 1.644, 10.067], [3.869, 5.577, 10.256], [5.739, 7.314, 10.163], [1.802, 7.09, 10.25], [6.422, 3.586, 10.937], [4.015, 3.488, 12.174], [4.02, 10.7, 12.403], [8.023, 10.654, 12.404], [5.977, 8.756, 12.626], [2.016, 8.748, 12.661], [1.948, 5.243, 12.784], [6.069, 1.289, 12.748], [1.988, 1.298, 12.716], [0.079, 3.18, 12.798], [8.005, 7.038, 12.963], [4.005, 6.985, 12.998], [6.117, 5.252, 12.988], [3.986, 3.229, 15.157], [4.019, 10.761, 15.156], [8.02, 10.75, 15.172], [8.026, 3.218, 15.372], [0.015, 6.994, 15.527], [4.004, 6.98, 15.534], [6.001, 1.293, 15.8], [2.019, 1.287, 15.816], [2.008, 8.941, 15.93], [6.016, 8.932, 15.935], [2.009, 5.058, 16.0], [6.014, 5.052, 16.001], [4.012, 5.014, 17.617], [4.014, 1.322, 17.457], [4.013, 8.974, 17.578], [8.02, 5.049, 17.649], [8.018, 1.278, 17.486], [8.02, 8.98, 17.583], [2.006, 3.142, 18.243], [2.018, 10.828, 18.223], [2.01, 7.017, 18.235], [6.019, 3.142, 18.25], [6.003, 10.83, 18.226], [6.012, 7.015, 18.241], [4.008, 5.034, 20.468], [4.013, 1.39, 20.432], [4.006, 8.896, 20.445], [8.016, 5.037, 20.479], [8.013, 1.386, 20.434], [8.018, 8.896, 20.447], [2.002, 3.196, 21.207], [2.004, 10.87, 21.078], [2.003, 6.914, 21.077], [6.013, 3.214, 21.232], [6.01, 10.874, 21.076], [6.01, 6.896, 21.092]]}, "structure_relaxed_in_r2scan": {"lattice_angstrom": [[8.019, 0.0, 0.0], [0.0, 11.341, 0.0], [2.0, -3.834, 38.516]], "species": ["Ga", "Ga", "Ga", "Ga", "Ga", "Ga", "Sc", "Sc", "Sc", "Sc", "Sc", "Sc", "As", "As", "Sc", "Sc", "Sc", "Sc", "Sc", "Sc", "As", "As", "As", "Ga", "As", "As", "As", "As", "Ga", "Ga", "Ga", "Ga", "Ga", "Ga", "As", "Ga", "Ga", "As", "As", "As", "Ga", "As", "Ga", "As", "Ga", "As", "Ga", "As", "Ga", "As", "Ga", "As", "Ga", "As", "Ga", "As", "Ga", "As", "Ga", "As", "Ga", "As", "Ga", "As", "Ga", "As", "Ga", "As", "Ga", "As", "Ga", "As", "Ga", "As", "Ga", "As", "Ga", "As", "Ga", "As", "Ga", "As", "Ga", "As", "Ga", "As", "Ga", "As", "Ga", "As", "Ga", "As", "Ga", "As", "Ga", "As", "As", "As", "As", "As", "Ga", "Ga", "Ga", "Ga", "Ga", "As", "Ga", "Ga", "As", "Ga", "As", "As", "Ga", "Ga", "As", "As", "Sc", "Sc", "Sc", "Sc", "Sc", "As", "As", "As", "Sc", "Sc", "Sc", "Sc", "Sc", "Sc", "Sc", "Ga", "Ga", "Ga", "Ga", "Ga", "Ga", "Ga", "Ga", "Ga", "Ga", "Ga", "Ga", "Sc", "Sc", "Sc", "Sc", "Sc", "Sc", "Sc", "Sc", "Sc", "Sc", "Sc", "Sc", "Ga", "Ga", "Ga", "Ga", "Ga", "Ga"], "cartesian_positions_angstrom": [[6.03, 10.783, -15.814], [2.012, 10.784, -15.813], [6.021, 3.322, -15.788], [2.022, 3.32, -15.783], [2.017, 7.022, -15.661], [6.027, 7.019, -15.665], [4.024, 1.358, -15.394], [8.029, 1.378, -15.394], [8.032, 5.128, -15.055], [0.011, 8.947, -15.093], [4.02, 5.149, -15.026], [4.022, 8.936, -14.969], [4.019, 1.367, -12.875], [8.029, 1.422, -12.847], [1.92, 7.079, -12.635], [6.121, 7.079, -12.633], [5.992, 3.123, -12.58], [2.047, 3.123, -12.581], [1.933, 10.934, -12.742], [6.104, 10.935, -12.739], [0.009, 9.052, -12.41], [0.01, 5.045, -12.348], [4.02, 5.091, -12.338], [4.02, 9.141, -12.166], [2.1, 1.496, -10.167], [5.936, 1.496, -10.167], [2.085, 7.231, -9.974], [5.948, 7.231, -9.973], [4.018, 11.15, -10.236], [0.007, 5.876, -9.964], [4.016, 5.758, -9.887], [0.008, 0.284, -9.841], [6.02, 2.784, -8.043], [2.006, 2.785, -8.043], [0.003, 4.244, -8.081], [2.033, 8.572, -7.967], [5.994, 8.573, -7.966], [4.013, 4.194, -8.017], [8.024, 9.952, -8.035], [4.014, 9.982, -8.023], [0.0, 0.0, -6.015], [6.015, 7.088, -6.015], [0.0, 5.671, -6.015], [6.015, 1.418, -6.015], [4.01, 0.0, -6.015], [2.005, 7.088, -6.015], [4.01, 5.671, -6.015], [2.005, 1.418, -6.015], [2.005, 2.835, -4.01], [0.0, 9.924, -4.01], [2.005, 8.506, -4.01], [0.0, 4.253, -4.01], [6.015, 2.835, -4.01], [4.01, 9.924, -4.01], [6.015, 8.506, -4.01], [4.01, 4.253, -4.01], [4.01, 5.671, -2.005], [2.005, 1.418, -2.005], [4.01, 11.341, -2.005], [2.005, 7.088, -2.005], [8.019, 5.671, -2.005], [6.015, 1.418, -2.005], [8.019, 11.341, -2.005], [6.015, 7.088, -2.005], [6.015, 8.506, 0.0], [4.01, 4.253, 0.0], [6.015, 2.835, 0.0], [4.01, 9.924, 0.0], [2.005, 8.506, 0.0], [0.0, 4.253, 0.0], [2.005, 2.835, 0.0], [0.0, 9.924, 0.0], [0.0, 0.0, 2.005], [6.015, 7.088, 2.005], [0.0, 5.671, 2.005], [6.015, 1.418, 2.005], [4.01, 0.0, 2.005], [2.005, 7.088, 2.005], [4.01, 5.671, 2.005], [2.005, 1.418, 2.005], [2.005, 2.835, 4.01], [0.0, 9.924, 4.01], [2.005, 8.506, 4.01], [0.0, 4.253, 4.01], [6.015, 2.835, 4.01], [4.01, 9.924, 4.01], [6.015, 8.506, 4.01], [4.01, 4.253, 4.01], [4.01, 5.671, 6.015], [2.005, 1.418, 6.015], [4.01, 0.0, 6.015], [2.005, 7.088, 6.015], [0.0, 5.671, 6.015], [6.015, 1.418, 6.015], [0.0, 0.0, 6.015], [6.015, 7.088, 6.015], [8.02, 4.304, 8.006], [4.009, 4.33, 8.074], [3.981, 9.913, 8.052], [0.015, 9.869, 8.048], [6.003, 2.929, 7.894], [2.029, 2.909, 7.966], [5.976, 8.49, 8.044], [2.003, 8.392, 8.1], [7.684, 5.776, 10.016], [6.119, 1.424, 9.86], [3.987, 11.461, 9.98], [0.167, 11.418, 9.958], [2.078, 1.61, 10.03], [3.906, 5.609, 10.282], [5.781, 7.31, 10.16], [1.831, 7.093, 10.226], [6.395, 3.606, 10.987], [4.072, 3.476, 12.339], [4.033, 10.695, 12.402], [8.037, 10.664, 12.392], [6.003, 8.753, 12.625], [2.018, 8.728, 12.636], [1.994, 5.218, 12.913], [6.084, 1.289, 12.784], [2.02, 1.291, 12.689], [0.108, 3.181, 12.784], [8.011, 7.012, 12.965], [4.008, 7.036, 12.994], [6.062, 5.257, 13.084], [4.011, 3.229, 15.176], [4.016, 10.749, 15.143], [8.04, 10.737, 15.162], [8.031, 3.213, 15.37], [0.013, 7.021, 15.53], [4.016, 7.005, 15.532], [6.016, 1.288, 15.794], [2.026, 1.286, 15.816], [2.013, 8.952, 15.923], [6.023, 8.953, 15.922], [2.014, 5.069, 15.983], [6.028, 5.066, 16.011], [4.019, 5.009, 17.603], [4.022, 1.323, 17.429], [4.021, 8.978, 17.581], [8.031, 5.05, 17.644], [8.025, 1.27, 17.479], [8.024, 8.999, 17.589], [2.01, 3.134, 18.253], [2.038, 10.835, 18.248], [2.016, 7.017, 18.228], [6.028, 3.131, 18.26], [5.997, 10.84, 18.254], [6.021, 7.022, 18.246], [4.014, 5.019, 20.452], [4.027, 1.39, 20.394], [4.017, 8.902, 20.42], [8.029, 5.02, 20.467], [8.017, 1.386, 20.395], [8.024, 8.902, 20.424], [2.013, 3.182, 21.199], [2.014, 10.884, 21.083], [2.014, 6.917, 21.047], [6.02, 3.204, 21.225], [6.017, 10.878, 21.093], [6.019, 6.893, 21.074]]}}, {"contact_face": "(010)", "contact_strains_percent": [-0.9, -2.3], "area_angstrom2": 90.9, "formula": "As56Ga77Sc34", "electron_barrier_eV": 0.42, "hole_barrier_eV": 0.8, "interface_energy_J_per_m2": -0.16, "rough_electron_barriers_at_the_semiconductors_upper_and_lower_faces_from_the_field_in_its_middle_eV": [0.61, 0.24], "k_mesh": [4, 2, 1], "largest_force_eV_per_angstrom": 0.103, "relaxation_settled": true, "thickest_mixed_layer_angstrom": 2.8, "contact_atoms": 58, "contact_atoms_over_3.6_angstrom_from_the_semiconductors": 32, "structure_from_the_learned_potential": {"lattice_angstrom": [[8.019, 0.0, 0.0], [0.0, 11.341, 0.0], [-3.838, -4.284, 39.791]], "species": ["Ga", "Ga", "Ga", "Ga", "Ga", "Ga", "Sc", "Sc", "Sc", "Sc", "Sc", "Sc", "As", "Ga", "Sc", "Sc", "Sc", "Sc", "As", "As", "As", "Ga", "Ga", "Sc", "Sc", "As", "As", "Ga", "As", "As", "Ga", "Ga", "As", "Ga", "Ga", "Ga", "Ga", "As", "As", "As", "Ga", "As", "Ga", "As", "Ga", "As", "Ga", "As", "Ga", "As", "Ga", "As", "Ga", "As", "Ga", "As", "Ga", "As", "Ga", "As", "Ga", "As", "Ga", "As", "Ga", "As", "Ga", "As", "Ga", "As", "Ga", "As", "Ga", "As", "Ga", "As", "Ga", "As", "Ga", "As", "Ga", "As", "Ga", "As", "Ga", "As", "Ga", "As", "Ga", "As", "Ga", "As", "Ga", "As", "Ga", "As", "As", "As", "As", "As", "Ga", "Ga", "Ga", "Ga", "Ga", "Ga", "As", "As", "Ga", "Ga", "As", "As", "As", "Ga", "As", "Ga", "As", "Ga", "Ga", "As", "Ga", "As", "Ga", "As", "As", "Sc", "Sc", "Sc", "Sc", "Ga", "As", "Sc", "Sc", "Sc", "Sc", "Sc", "Sc", "Ga", "Ga", "Ga", "Ga", "Ga", "Ga", "Ga", "Ga", "Ga", "Ga", "Ga", "Ga", "Sc", "Sc", "Sc", "Sc", "Sc", "Sc", "Sc", "Sc", "Sc", "Sc", "Sc", "Sc", "Ga", "Ga", "Ga", "Ga", "Ga", "Ga"], "cartesian_positions_angstrom": [[1.936, 10.569, -15.695], [5.976, 10.61, -15.705], [5.968, 3.031, -15.43], [1.966, 6.842, -15.419], [5.946, 6.834, -15.409], [1.942, 3.024, -15.383], [7.945, 8.721, -14.982], [3.936, 1.125, -14.952], [7.964, 4.934, -14.913], [3.959, 4.928, -14.877], [3.972, 8.758, -14.922], [7.987, 1.106, -14.792], [5.658, 11.252, -13.288], [1.819, 10.502, -13.236], [6.049, 2.876, -12.536], [6.006, 6.8, -12.536], [1.949, 6.779, -12.522], [1.876, 3.025, -12.498], [0.083, 8.676, -12.337], [7.953, 4.824, -12.182], [4.0, 4.77, -12.174], [3.972, 9.462, -12.145], [0.095, 0.796, -11.809], [6.4, 10.057, -10.767], [1.579, 10.067, -10.471], [2.028, 1.542, -10.203], [6.043, 1.513, -10.192], [4.019, 11.474, -10.26], [2.118, 7.256, -9.906], [6.046, 7.264, -9.918], [0.055, 5.851, -9.896], [4.079, 5.776, -9.885], [7.989, 10.059, -8.178], [6.044, 2.77, -8.068], [2.013, 2.784, -8.067], [6.018, 8.6, -7.892], [1.968, 8.598, -7.867], [3.994, 10.038, -8.07], [0.02, 4.23, -8.047], [4.036, 4.203, -8.017], [0.0, 0.0, -6.015], [6.015, 7.088, -6.015], [0.0, 5.671, -6.015], [6.015, 1.418, -6.015], [4.01, 0.0, -6.015], [2.005, 7.088, -6.015], [4.01, 5.671, -6.015], [2.005, 1.418, -6.015], [2.005, 2.835, -4.01], [0.0, 9.924, -4.01], [2.005, 8.506, -4.01], [0.0, 4.253, -4.01], [6.015, 2.835, -4.01], [4.01, 9.924, -4.01], [6.015, 8.506, -4.01], [4.01, 4.253, -4.01], [4.01, 5.671, -2.005], [2.005, 1.418, -2.005], [4.01, 11.341, -2.005], [2.005, 7.088, -2.005], [8.019, 5.671, -2.005], [6.015, 1.418, -2.005], [8.019, 11.341, -2.005], [6.015, 7.088, -2.005], [6.015, 8.506, 0.0], [4.01, 4.253, 0.0], [6.015, 2.835, 0.0], [4.01, 9.924, 0.0], [2.005, 8.506, 0.0], [0.0, 4.253, 0.0], [2.005, 2.835, 0.0], [0.0, 9.924, 0.0], [0.0, 0.0, 2.005], [6.015, 7.088, 2.005], [0.0, 5.671, 2.005], [6.015, 1.418, 2.005], [4.01, 0.0, 2.005], [2.005, 7.088, 2.005], [4.01, 5.671, 2.005], [2.005, 1.418, 2.005], [2.005, 2.835, 4.01], [0.0, 9.924, 4.01], [2.005, 8.506, 4.01], [0.0, 4.253, 4.01], [6.015, 2.835, 4.01], [4.01, 9.924, 4.01], [6.015, 8.506, 4.01], [4.01, 4.253, 4.01], [4.01, 5.671, 6.015], [2.005, 1.418, 6.015], [4.01, 0.0, 6.015], [2.005, 7.088, 6.015], [0.0, 5.671, 6.015], [6.015, 1.418, 6.015], [0.0, 0.0, 6.015], [6.015, 7.088, 6.015], [8.006, 4.214, 7.995], [4.014, 4.225, 8.0], [0.012, 9.95, 8.039], [4.0, 9.941, 8.037], [6.022, 8.562, 7.983], [1.997, 8.531, 8.011], [2.005, 2.799, 8.046], [6.01, 2.776, 8.052], [7.984, 5.754, 9.873], [4.017, 5.762, 9.892], [6.001, 7.186, 9.981], [1.979, 7.098, 9.994], [3.985, 11.295, 10.102], [0.044, 11.195, 10.169], [6.049, 1.287, 10.07], [1.989, 1.384, 10.092], [4.098, 4.414, 11.867], [6.043, 2.958, 11.831], [7.979, 4.468, 11.907], [2.035, 3.067, 11.894], [3.892, 9.813, 12.15], [6.115, 8.352, 12.159], [1.925, 8.256, 12.164], [0.021, 9.908, 12.288], [6.374, 6.593, 14.018], [2.346, 6.573, 14.132], [2.743, 11.002, 14.249], [2.042, 2.13, 14.2], [6.121, 2.323, 14.24], [4.11, 4.378, 14.47], [0.256, 4.281, 14.487], [4.277, 8.503, 14.552], [7.914, 11.547, 14.592], [4.99, 0.271, 15.244], [7.624, 8.538, 15.446], [2.077, 6.427, 16.779], [6.178, 6.399, 16.838], [2.068, 10.06, 16.891], [2.15, 2.478, 16.893], [6.128, 2.5, 16.929], [6.15, 10.066, 17.13], [0.139, 4.428, 17.377], [4.124, 4.447, 17.371], [0.129, 0.619, 17.497], [4.102, 8.244, 17.479], [4.115, 0.648, 17.641], [0.125, 8.218, 17.809], [0.113, 10.163, 19.277], [4.117, 10.09, 19.228], [0.128, 2.56, 19.109], [4.127, 2.603, 19.16], [0.107, 6.232, 19.168], [4.116, 6.305, 19.074], [6.131, 0.702, 19.823], [2.135, 0.68, 19.768], [6.122, 4.423, 19.715], [2.131, 4.43, 19.736], [6.09, 8.177, 19.814], [2.139, 8.2, 19.774], [0.116, 10.138, 22.091], [4.12, 10.131, 22.082], [0.116, 2.491, 22.048], [4.122, 2.5, 22.058], [0.103, 6.314, 22.024], [4.124, 6.325, 22.006], [6.131, 0.646, 22.716], [2.121, 0.656, 22.699], [6.133, 4.352, 22.579], [2.106, 4.354, 22.603], [6.114, 8.268, 22.646], [2.117, 8.27, 22.618]]}, "structure_relaxed_in_r2scan": {"lattice_angstrom": [[8.019, 0.0, 0.0], [0.0, 11.341, 0.0], [-3.84, -4.266, 39.79]], "species": ["Ga", "Ga", "Ga", "Ga", "Ga", "Ga", "Sc", "Sc", "Sc", "Sc", "Sc", "Sc", "As", "Ga", "Sc", "Sc", "Sc", "Sc", "As", "As", "As", "Ga", "Ga", "Sc", "Sc", "As", "As", "Ga", "As", "As", "Ga", "Ga", "As", "Ga", "Ga", "Ga", "Ga", "As", "As", "As", "Ga", "As", "Ga", "As", "Ga", "As", "Ga", "As", "Ga", "As", "Ga", "As", "Ga", "As", "Ga", "As", "Ga", "As", "Ga", "As", "Ga", "As", "Ga", "As", "Ga", "As", "Ga", "As", "Ga", "As", "Ga", "As", "Ga", "As", "Ga", "As", "Ga", "As", "Ga", "As", "Ga", "As", "Ga", "As", "Ga", "As", "Ga", "As", "Ga", "As", "Ga", "As", "Ga", "As", "Ga", "As", "As", "As", "As", "As", "Ga", "Ga", "Ga", "Ga", "Ga", "Ga", "As", "As", "Ga", "Ga", "As", "As", "As", "Ga", "As", "Ga", "As", "Ga", "Ga", "As", "Ga", "As", "Ga", "As", "As", "Sc", "Sc", "Sc", "Sc", "Ga", "As", "Sc", "Sc", "Sc", "Sc", "Sc", "Sc", "Ga", "Ga", "Ga", "Ga", "Ga", "Ga", "Ga", "Ga", "Ga", "Ga", "Ga", "Ga", "Sc", "Sc", "Sc", "Sc", "Sc", "Sc", "Sc", "Sc", "Sc", "Sc", "Sc", "Sc", "Ga", "Ga", "Ga", "Ga", "Ga", "Ga"], "cartesian_positions_angstrom": [[1.94, 10.562, -15.718], [5.988, 10.601, -15.716], [5.974, 3.023, -15.416], [1.98, 6.837, -15.411], [5.938, 6.832, -15.403], [1.93, 3.007, -15.365], [7.958, 8.71, -15.002], [3.929, 1.095, -14.95], [7.972, 4.942, -14.913], [3.954, 4.906, -14.867], [3.988, 8.789, -14.921], [7.968, 1.067, -14.786], [5.649, 11.316, -13.269], [1.837, 10.499, -13.265], [6.035, 2.876, -12.57], [6.034, 6.774, -12.561], [1.941, 6.748, -12.577], [1.881, 3.008, -12.539], [0.104, 8.693, -12.374], [7.962, 4.825, -12.163], [4.008, 4.785, -12.16], [3.987, 9.567, -12.158], [0.093, 0.769, -11.763], [6.438, 10.048, -10.797], [1.55, 10.079, -10.485], [2.035, 1.56, -10.208], [6.025, 1.521, -10.199], [4.015, 11.479, -10.233], [2.117, 7.249, -9.908], [6.03, 7.259, -9.912], [0.048, 5.859, -9.888], [4.065, 5.768, -9.87], [7.985, 10.049, -8.151], [6.044, 2.768, -8.086], [2.014, 2.791, -8.077], [6.004, 8.608, -7.889], [1.963, 8.595, -7.869], [3.98, 10.036, -8.065], [0.017, 4.239, -8.04], [4.039, 4.207, -8.003], [0.0, 0.0, -6.015], [6.015, 7.088, -6.015], [0.0, 5.671, -6.015], [6.015, 1.418, -6.015], [4.01, 0.0, -6.015], [2.005, 7.088, -6.015], [4.01, 5.671, -6.015], [2.005, 1.418, -6.015], [2.005, 2.835, -4.01], [0.0, 9.924, -4.01], [2.005, 8.506, -4.01], [0.0, 4.253, -4.01], [6.015, 2.835, -4.01], [4.01, 9.924, -4.01], [6.015, 8.506, -4.01], [4.01, 4.253, -4.01], [4.01, 5.671, -2.005], [2.005, 1.418, -2.005], [4.01, 11.341, -2.005], [2.005, 7.088, -2.005], [8.019, 5.671, -2.005], [6.015, 1.418, -2.005], [8.019, 11.341, -2.005], [6.015, 7.088, -2.005], [6.015, 8.506, 0.0], [4.01, 4.253, 0.0], [6.015, 2.835, 0.0], [4.01, 9.924, 0.0], [2.005, 8.506, 0.0], [0.0, 4.253, 0.0], [2.005, 2.835, 0.0], [0.0, 9.924, 0.0], [0.0, 0.0, 2.005], [6.015, 7.088, 2.005], [0.0, 5.671, 2.005], [6.015, 1.418, 2.005], [4.01, 0.0, 2.005], [2.005, 7.088, 2.005], [4.01, 5.671, 2.005], [2.005, 1.418, 2.005], [2.005, 2.835, 4.01], [0.0, 9.924, 4.01], [2.005, 8.506, 4.01], [0.0, 4.253, 4.01], [6.015, 2.835, 4.01], [4.01, 9.924, 4.01], [6.015, 8.506, 4.01], [4.01, 4.253, 4.01], [4.01, 5.671, 6.015], [2.005, 1.418, 6.015], [4.01, 0.0, 6.015], [2.005, 7.088, 6.015], [0.0, 5.671, 6.015], [6.015, 1.418, 6.015], [0.0, 0.0, 6.015], [6.015, 7.088, 6.015], [8.003, 4.212, 7.989], [4.016, 4.227, 7.997], [0.011, 9.942, 8.026], [4.0, 9.943, 8.035], [6.017, 8.553, 7.995], [2.001, 8.53, 8.014], [2.007, 2.806, 8.047], [6.006, 2.773, 8.062], [7.985, 5.755, 9.873], [4.02, 5.751, 9.906], [5.999, 7.178, 9.99], [1.986, 7.096, 9.989], [3.986, 11.284, 10.115], [0.044, 11.192, 10.159], [6.05, 1.281, 10.066], [1.988, 1.374, 10.069], [4.077, 4.374, 11.864], [6.036, 2.954, 11.826], [7.992, 4.431, 11.879], [2.026, 3.03, 11.872], [3.886, 9.804, 12.16], [6.092, 8.361, 12.172], [1.929, 8.243, 12.174], [0.023, 9.902, 12.26], [6.373, 6.614, 14.072], [2.333, 6.604, 14.121], [2.714, 10.967, 14.245], [2.063, 2.11, 14.178], [6.118, 2.334, 14.246], [4.186, 4.52, 14.498], [0.254, 4.229, 14.466], [4.319, 8.483, 14.611], [7.882, 11.502, 14.589], [4.959, 0.291, 15.271], [7.52, 8.601, 15.384], [2.095, 6.44, 16.78], [6.166, 6.43, 16.86], [2.095, 10.067, 16.916], [2.16, 2.483, 16.87], [6.137, 2.493, 16.933], [6.146, 10.087, 17.153], [0.148, 4.435, 17.354], [4.126, 4.462, 17.372], [0.151, 0.622, 17.505], [4.105, 8.261, 17.528], [4.102, 0.659, 17.662], [0.142, 8.234, 17.768], [0.125, 10.168, 19.278], [4.114, 10.106, 19.251], [0.135, 2.574, 19.075], [4.13, 2.624, 19.145], [0.108, 6.233, 19.128], [4.118, 6.299, 19.072], [6.14, 0.709, 19.838], [2.128, 0.716, 19.798], [6.131, 4.434, 19.742], [2.129, 4.443, 19.766], [6.107, 8.182, 19.827], [2.135, 8.188, 19.791], [0.114, 10.151, 22.069], [4.125, 10.161, 22.065], [0.118, 2.483, 22.018], [4.129, 2.503, 22.03], [0.114, 6.335, 21.99], [4.128, 6.335, 21.978], [6.137, 0.656, 22.729], [2.123, 0.666, 22.72], [6.141, 4.354, 22.564], [2.098, 4.351, 22.585], [6.114, 8.288, 22.636], [2.129, 8.291, 22.616]]}}], "notes_on_the_results": {"notes": ["at electron barriers under 0.23 eV the Fermi level is inside r²SCAN's own conduction band, whose electrons may hold the barrier up", "in 2 of its 3 cells the two crystals have mixed, so the interface isn't abrupt: the barrier there is that of the mixed layer found, and not of the contact's own crystal and face, and the interface energy includes the heat of that reaction, as far as this thin cell and short search let it go", "the search could add or remove atoms at the chemical potentials given, as if from a reservoir, and the interface energy includes what that gained; had the two crystals been their only source, with pure elements left over, the same cells would give 0.27 J/m², or less if those elements reacted in turn", "the calculated gap is 0.2 to 0.4 eV narrower than the measured one"]}, "run_times": ["structure search with the learned potential PET-MAD, 6 runs (77 to 167 atoms): 383 to 1,488 s each on 16 vCPUs (AMD EPYC, Intel Xeon).", "r²SCAN relaxation in our DFT code, 3 runs (77 to 167 atoms): 128 to 386 s each on 16 vCPUs (AMD EPYC, Intel Xeon).", "r²SCAN single point in our DFT code (77 atoms): 306 s on 16 vCPUs (Intel Xeon).", "r²SCAN single point in our DFT code, 2 runs (161 to 167 atoms): 104 to 182 s each on 60 vCPUs (AMD EPYC, Intel Xeon)."]}